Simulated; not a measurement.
{"formula": "Ba2GaSe4", "space_group": "P2_1/c", "property": "relaxed structure and ground state", "method": {"name": "BEEF-vdW", "program": "VASP 6.6.1", "in_general": "The crystal is relaxed with density functional theory in VASP, a plane-wave PAW code, using BEEF-vdW, a nonlocal van der Waals functional that was trained on molecules, solids and surfaces, with spin. DFT starts from a learned potential's guess (PET-MAD or PET-OMat) where that lies near the starting structure, and from the starting structure too where the guess goes far. A few collinear magnetic orders are tried wherever a moment survives, and the relaxation keeps the starting symmetry unless such an order lowers it. All this is at 0 K, for perfectly ordered crystals, without zero-point energy, spin–orbit coupling or a Hubbard U. VASP gives the energies, forces and stresses, and our own optimiser moves the atoms and the cell, with the stress corrected for the finite cutoff."}, "values": {"volume_Å3_per_atom": 32.32, "density_g_per_cm3": 4.85, "formation_energy_eV_per_atom": -1.492, "band_gap_eV": 1.15, "least_direct_gap_eV": 1.15, "magnetic_order": "none"}, "structure": {"cell": {"a": 13.46, "b": 6.56, "c": 21.179, "beta": 104.56}, "sites": [["Ba", "4e", 0.0295, 0.2316, 0.1866], ["Ba", "4e", 0.1191, 0.2383, 0.4616], ["Ba", "4e", 0.3552, 0.7443, 0.4514], ["Ba", "4e", 0.3917, 0.2331, 0.2826], ["Ga", "4e", 0.1975, 0.6863, 0.5987], ["Ga", "4e", 0.3866, 0.1777, 0.5983], ["Se", "4e", 0.0808, 0.7263, 0.1629], ["Se", "4e", 0.1112, 0.7363, 0.4814], ["Se", "4e", 0.1857, 0.0493, 0.3247], ["Se", "4e", 0.1868, 0.0802, 0.8234], ["Se", "4e", 0.229, 0.187, 0.1249], ["Se", "4e", 0.3752, 0.6953, 0.1143], ["Se", "4e", 0.3838, 0.2467, 0.4859], ["Se", "4e", 0.4565, 0.7355, 0.321]], "relaxed_in": "BEEF-vdW", "starting_structure": "a calculated one from the Materials Project", "before_relaxation": {"space_group": "P2_1/c", "cell": {"a": 13.436, "b": 6.541, "c": 21.035, "beta": 104.29}, "sites": [["Ba", "4e", 0.0275, 0.2315, 0.1876], ["Ba", "4e", 0.1184, 0.2372, 0.462], ["Ba", "4e", 0.3542, 0.7432, 0.4515], ["Ba", "4e", 0.3932, 0.235, 0.2838], ["Ga", "4e", 0.1965, 0.6831, 0.5998], ["Ga", "4e", 0.3849, 0.1769, 0.5982], ["Se", "4e", 0.0793, 0.7272, 0.1644], ["Se", "4e", 0.1108, 0.735, 0.4827], ["Se", "4e", 0.1867, 0.0503, 0.3258], ["Se", "4e", 0.1879, 0.0802, 0.8251], ["Se", "4e", 0.2286, 0.1868, 0.1258], ["Se", "4e", 0.3726, 0.693, 0.1157], ["Se", "4e", 0.3837, 0.2453, 0.4857], ["Se", "4e", 0.4579, 0.7362, 0.3218]]}}, "notes_on_the_results": {"notes": ["Relaxed Ba₂GaSe₄: space group P2_1/c, 56 atoms in the primitive cell, 32.32 Å³ per atom, 4.85 g/cm³", "Neighbours: Ba1 has 9 Se at 3.28 to 3.84 Å. Ba2 has 8 Se at 3.26 to 3.60 Å. Ba3 has 8 Se at 3.35 to 3.73 Å [BaSe₈ triangular dodecahedron]. Ba4 has 7 Se at 3.32 to 3.52 Å. Ga1 and Ga2 have 4 Se at 2.39 to 2.52 Å [GaSe₄ tetrahedron, angles 100 to 127°]. Se1, Se7 and Se8 have 1 Ga at 2.39 to 2.43 Å and 4 Ba at 3.26 to 3.84 Å. Se2 has 1 Ga at 2.49 Å and 5 Ba at 3.30 to 3.60 Å. Se3 and Se4 have 1 Se at 2.43 Å and 5 Ba at 3.32 to 3.73 Å. Se5 has 2 Ga at 2.49 and 2.52 Å (114° apart) and 3 Ba (1 at 3.28, 1 at 3.44 and 1 at 3.52 Å). Se6 has 2 Ga at 2.46 and 2.48 Å (113° apart) and 2 Ba at 3.35 and 3.42 Å. The shortest Ba–Ga distance is 3.91 Å.", "Formation energy: −1.492 eV per atom, from bcc Ba (space group Im-3m), α-Ga (space group Cmce) and trigonal Se (space group P3_121).", "Magnetism: no moments survive from a start with parallel spins.", "Band gap (BEEF-vdW): 1.15 eV, direct, at the zone-boundary point k = (0, 0.5, 0). Here k is in the reciprocal axes of the conventional cell."]}, "run_times": {"this_calculation": ["The learned potential PET-MAD, first guess at the structure, which DFT may not use (56 atoms): 14 s on 4 vCPUs (AMD EPYC).", "VASP, BEEF-vdW single point, 2 runs (56 atoms): 11 min (4 k-points, spin-polarised, light settings) and 20 min (12 k-points) on 32 vCPUs (AMD EPYC).", "The learned potential PET-OMat, finite-difference Hessian to precondition DFT's relaxation (56 atoms): 20 s on 4 vCPUs (Intel Xeon).", "VASP, BEEF-vdW relaxation (56 atoms, 4 k-points, 4 steps): 30 min on 32 vCPUs (AMD EPYC).", "VASP, BEEF-vdW single point with band energies (56 atoms, 6 k-points, bands at 82 k-points): 83 min on 32 vCPUs (AMD EPYC).", "Together these used 76 vCPU-hours."]}}